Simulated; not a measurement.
{"formula": "W2MoSe2S4", "space_group": "P3m1", "property": "Bader charges", "method": {"name": "r²SCAN+rVV10, with Bader's analysis of the density", "program": "our DFT code", "known_error": "In our tests on over 100 crystals, our DFT code's and VASP's mean charges of an element differed by 0.01 e in the median, and by about 0.3 e at most, in perchlorates, where our DFT code's match a calculation with all the electrons."}, "notes": ["A Bader charge is not an oxidation state: in a salt it's usually smaller, and in an alloy it also counts how the atoms share the space.", "Our own script averages the atoms' charges, and gives any maximum of the density on a bond between two like atoms of a non-metal or metalloid to those atoms.", "The values leave out spin–orbit coupling."], "caution": "The crystal's structure or ground state is in some doubt; see the notes after the results.", "values": {"mean_charges_e": {"W": 1.47, "Mo": 1.02, "Se": -0.51, "S": -0.74}, "mean_basin_volumes_Å3": {"W": 12.9, "Mo": 13.3, "Se": 24.3, "S": 21.9}}, "structure": {"cell": {"a": 3.21, "c": 19.653}, "sites": [["W", "1a", 0, 0, 0], ["W", "1b", "1/3", "2/3", 0.3163], ["Mo", "1a", 0, 0, 0.6433], ["Se", "1b", "1/3", "2/3", 0.5572], ["Se", "1b", "1/3", "2/3", 0.7293], ["S", "1a", 0, 0, 0.2375], ["S", "1a", 0, 0, 0.3951], ["S", "1b", "1/3", "2/3", 0.0788], ["S", "1b", "1/3", "2/3", 0.9212]], "relaxed_in": "r²SCAN+rVV10", "starting_structure": "a calculated one from the Alexandria database"}, "ground_state": {"method": "r²SCAN+rVV10", "program": "our DFT code", "energy_above_hull_meV_per_atom": 20, "magnetic_order": "none"}, "notes_on_the_results": {"notes": ["The remaining notes are on the crystal's structure and ground state.", "At its size, the gap in r²SCAN+rVV10 is typically 20 to 40% too narrow, by our tests, and can be under half the real one."]}, "run_times": {"this_property": ["Our DFT code, r²SCAN+rVV10 single point with Bader charges (9 atoms, 288 k-points): 26 s on 4 vCPUs (AMD EPYC)."]}}